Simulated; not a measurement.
{"formula": "CdTe", "space_group": "P6_3mc", "property": "point defect", "of": {"defect": "Ag on Cd's site"}, "method": {"name": "r²SCAN+rVV10 supercell at one k-point, searched from several starting structures in PBEsol, corrected for its size, and set against HSE06's band edges", "program": "VASP 6.6.1, with our DFT code for the band edges and the permittivity, and pydefect 0.10.1 for the correction", "known_error": "Twenty-four acceptors' levels were 0.26 eV from measured ones on average, and mostly too deep; formation energies were 0.5 eV off for Schottky and Frenkel pairs, nearly all in halides, and a like calculation of neutral oxygen vacancies was 0.8 eV off."}, "notes": ["Charges from +3 to −3 were calculated, in a supercell of 48 atoms whose images lie 11.9 Å apart. There, at one mean-value k-point, away from Γ, VASP relaxed 19 defect structures with PBEsol, and then, with r²SCAN+rVV10, the best at each charge that the defect held. A relaxation stops, often at its first step in the second functional, once it is predicted to gain under 4 meV more in the first or 8 meV in the second, and that gain is counted. One that runs out of steps may have up to 50 meV left. The size correction (after Kumagai and Oba) uses a static permittivity of 10.0 to 10.4 by axis.", "Where Ag has a partly filled d or f shell, its levels are less sure, since r²SCAN misplaces such a shell.", "The remaining notes are on the crystal's structure and ground state.", "The gap in r²SCAN+rVV10 is typically 20 to 30% too narrow, by our tests.", "With spin–orbit coupling a gap in r²SCAN+rVV10 is usually too narrow, so it needn't be nearer the real one than the gap without."], "caution": "Some of these results are doubtful; see the notes after them.", "structure": {"cell": {"a": 4.605, "c": 7.55}, "sites": [["Cd", "2b", "1/3", "2/3", 0], ["Te", "2b", "1/3", "2/3", 0.3742]], "relaxed_in": "r²SCAN+rVV10", "starting_structure": "a calculated one from the Materials Project"}, "values": {"host_band_gap_eV": 1.61, "stable_charges": [0, -1], "transition_levels": [{"charges": "0/-1", "above_valence_band_eV": 0.13, "below_conduction_band_eV": 1.48, "kind": "probably a shallow acceptor"}], "formation_energy_with_fermi_level_at_valence_band_top_eV": {"0": 0.94, "-1": 1.07}, "formation_energy_with_fermi_level_in_mid_gap_eV": 0.26, "growth_for_these_energies": {"favours_the_defect": "most", "chemical_potentials_from_elements_at_0_K_eV": {"Ag": -0.12, "Cd": -1.03}, "in_equilibrium_with": ["elemental Te", "solid Ag₂Te from the Materials Project"]}, "unpaired_electrons": {"0": 1, "-1": 0}}, "measured": ["Measured on CdTe (F-43m): defect level above the valence band 108 meV (for Ag, substitutional acceptor, photoluminescence).", "Measured on CdTe (F-43m): defect level above the valence band 0.107 eV (for Ag, acceptor, substitutional on Cd site).", "Measured on CdTe (F-43m): defect level above the valence band 108 meV, or 0.108 eV (for Ag, acceptor).", "Measured on CdTe (F-43m): defect level above the valence band 107.5 meV (for Ag, acceptor, substitutional on Cd site, photoluminescence)."], "ground_state": {"method": "r²SCAN+rVV10", "program": "our DFT code", "energy_above_hull_meV_per_atom": 0, "magnetic_order": "none"}, "notes_on_the_results": {"notes": ["Aligned by the mean electrostatic potential, HSE06's valence-band top lies 0.22 eV below r²SCAN+rVV10's, and its conduction-band bottom 0.18 eV above r²SCAN+rVV10's, whose gap is 1.21 eV with the supercell's settings. These values leave out spin–orbit coupling, which narrows the ground state's gap by 0.26 eV. Unless it is said below, a deep level stays put while those edges move, so its depth changes by that edge's shift.", "At a charge of 0 the hole has a wide orbital made of the band's own states, so that hole's energy is counted from the valence-band top, and moves with it from r²SCAN to HSE06.", "At a charge of −1, it has 4 Te at 2.76 Å, where Cd had 4 Te at 2.82 Å. At a charge of 0, with one unpaired electron and 40% of the atoms' spin on three Te and one Ag, it has 4 Te at 2.75 Å, where Cd had 4 Te at 2.82 Å.", "With the Fermi level at the valence-band top, the formation energy is 1.13 eV at a charge of +1. By these runs that charge is never stable, and in a larger cell the defect may not keep it.", "With the Fermi level less than 0.55 eV below the conduction-band bottom its energy is below zero, so it would form until it had pushed the Fermi level back.", "The level (0/−1) is probably shallow, since nearly all of its depth is the correction for the cell's size. Only the nearest neighbours are listed, so longer bonds may be left out.", "Another form of this crystal is 3 meV per atom lower, so this one may be unstable to a distortion that this supercell can't hold."]}, "run_times": {"this_property": ["Our DFT code, r²SCAN single point, 2 runs (4 atoms): 6 s (75 k-points) and 7 s (320 k-points) on 4 vCPUs (AMD EPYC).", "Our DFT code, r²SCAN single point with band energies, 3 runs (4 atoms): from 6 s (75 k-points, bands at 3 k-points) to 10 s (75 k-points, bands at 60 k-points) on 4 vCPUs, summing to 22 s.", "Our DFT code, HSE06 single point (4 atoms, 144 k-points): 20 s on 16 vCPUs (AMD EPYC).", "Our DFT code, r²SCAN DFPT Γ-point phonons, permittivity and Born charges with their ground state (4 atoms, 196 k-points, 600-point k-mesh for the density and further k-points of its own for the field's response): 91 s on 4 vCPUs (AMD EPYC).", "pydefect, finite-size charge corrections, 19 runs: 1 to 3 s each on 4 vCPUs, summing to 37 s.", "Its runs, timed or not, include those on the perfect crystal, and any on an element, but not those behind its hull of competing phases."]}}